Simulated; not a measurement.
{"formula": "Ga3Al2P3S3", "space_group": "Pmm2", "property": "point defect", "of": {"defect": "O on P's site", "site": ["P", "2g", 0, 0.1737, 0.2393]}, "method": {"name": "r²SCAN supercell at one k-point, searched from several starting structures in PBEsol, corrected for its size, and set against HSE06's band edges", "program": "VASP 6.6.1, with our DFT code for the band edges and the permittivity, and pydefect 0.10.1 for the correction"}, "notes": ["O₂ is taken as no richer than at 1000 K and 1 bar, and all else is at 0 K.", "The remaining notes are on the crystal's structure and ground state.", "The gap in r²SCAN is typically 20 to 30% too narrow, by our tests."], "caution": "Some of these results are doubtful; see the notes after them.", "structure": {"cell": {"a": 3.784, "b": 11.364, "c": 5.423}, "sites": [["Ga", "1a", 0, 0, 0], ["Ga", "2h", 0.5, 0.1678, 0.492], ["Al", "2g", 0, 0.344, 0.9824], ["P", "1c", 0.5, 0, 0.7445], ["P", "2g", 0, 0.1737, 0.2393], ["S", "1b", 0, 0.5, 0.2175], ["S", "2h", 0.5, 0.3362, 0.7348]], "relaxed_in": "r²SCAN", "starting_structure": "a calculated one, made by putting other elements into a structure from the Materials Project or the Crystallography Open Database and relaxing it with the learned potential PET-OMat"}, "values": {"host_band_gap_eV": 2.67, "stable_charges": [1, -1], "further_charges_may_be_stable": true, "transition_levels": [{"charges": "+1/-1", "above_valence_band_eV": 1.44, "below_conduction_band_eV": 1.23}], "formation_energy_with_fermi_level_at_valence_band_top_eV": {"+1": 1.61, "0": 3.07, "-1": 4.48, "-2": 7.5, "-3": 10.28}, "formation_energy_with_fermi_level_in_mid_gap_eV": 2.95, "growth_for_these_energies": {"favours_the_defect": "most", "chemical_potentials_from_elements_at_0_K_eV": {"O": -4.47, "P": -0.52}, "in_equilibrium_with": ["the phases into which the crystal would decompose, in its place", "solid Al₂S₃ from the Materials Project", "solid GaP from the Materials Project", "solid Al₂O₃ from the Materials Project", "solid GaS from the Materials Project"]}, "capture_of_a_carrier": {"charge_before": -1, "captures": "hole", "zero_phonon_line_eV": 1.41, "relaxation_energy_eV": 0.84, "mean_phonon_energy_meV": 21, "huang_rhys_factor": 40.3, "classical_barrier_to_nonradiative_capture_eV": 0.1, "emission_peak_if_radiative_eV": 0.57, "emission_width_at_300_K_eV": 0.5}}, "ground_state": {"method": "r²SCAN", "program": "our DFT code", "energy_above_hull_meV_per_atom": 37, "magnetic_order": "none"}, "notes_on_the_results": {"notes": ["Charges from +1 to −3 were calculated, in a supercell of 66 atoms whose images lie 10.8 Å apart. There, at one mean-value k-point, away from Γ, VASP relaxed 20 defect structures with PBEsol, and then, with r²SCAN, the best at each charge that the defect held. A relaxation stops, often at its first step in the second functional, once it is predicted to gain under 4 meV more in the first or 8 meV in the second, and that gain is counted. One that runs out of steps may have up to 50 meV left. The size correction (after Kumagai and Oba) uses a static permittivity of 8.6 to 10.1 by axis. Of two sites it is on the one that is lowest at a charge of +1, by 0.37 eV in PBEsol. Its other charges were started only there, and on another site its levels may differ.", "Aligned by the mean electrostatic potential, HSE06's valence-band top lies 0.35 eV below r²SCAN's, and its conduction-band bottom 0.11 eV above r²SCAN's, whose gap is 2.21 eV with the supercell's settings. Unless it is said below, a deep level stays put while those edges move, so its depth changes by that edge's shift.", "The level (+1/−1) takes more than one electron at once, but there the charge 0 lies 0.02 eV higher, so near that a negative U isn't shown.", "At a charge of +1, it has 1 Al at 1.86 Å and 2 Ga at 2.03 Å, where P had 3 Ga at 2.35 Å and 1 Al at 2.39 Å (of which 1 Ga is now 3.29 Å away), and lies 0.4 Å off the site. At a charge of −1, it has 1 Al at 1.79 Å and 2 Ga at 1.91 to 2.13 Å, where P had 3 Ga at 2.35 Å and 1 Al at 2.39 Å (of which 1 Ga is now 2.97 Å away), and lies 0.8 Å off the site, and one Ga atom has moved 0.9 Å towards the defect's site.", "At a charge of −3 it or the atoms near it can rearrange, but the best such structure that was found misses being stable by 0.46 eV where it comes nearest: it has 1 Al at 1.73 Å and 2 Ga at 2.02 to 2.21 Å, where P had 3 Ga at 2.35 Å and 1 Al at 2.39 Å (of which 1 Ga is now 2.95 Å away), and lies 1.1 Å off the site, and 3 Ga atoms have moved 0.6 to 0.7 Å towards the defect's site.", "These energies put the crystal 37 meV per atom above its competing phases of other formulas, so it is taken as level with them, which narrows the chemical potentials' range or fixes them.", "At a charge of −1 the defect can capture a hole from the valence-band top, which frees 1.41 eV. The atoms then move, by 8.8 amu^½ Å in mass-weighted distance, and give 0.84 eV to phonons, so the emission peaks at 0.57 eV. Of that relaxation, 0.06 eV is the correction for the cell's size, mostly for the ions' polarisation beyond it. The motion and its forces are only those within the cell. By the forces that set off that motion, the phonons' mean energy is 21 meV, and so the Huang–Rhys factor is 40. That makes the band 0.31 eV wide at half its height in the cold, and 0.50 eV at 300 K. The two states' parabolas cross 0.10 eV up, which is the classical barrier to capture without light. Any error in HSE06's gap passes into these energies. This capture is at the level (0/−1), 1.41 eV above the valence-band top and 1.26 eV below the conduction-band bottom. That isn't among the levels above, since the state at a charge of 0 misses being stable by 0.02 eV where it comes nearest. In that state, with one unpaired electron and 47% of the atoms' spin on one Ga, it has 1 Al at 1.84 Å and 2 Ga at 2.02 Å, where P had 3 Ga at 2.35 Å and 1 Al at 2.39 Å (of which 1 Ga is now 2.96 Å away), and lies 0.6 Å off the site. Stiff modes rule the phonons' mean energy, so the Huang–Rhys factor is a lower bound. In our tests in GaN, this method's emission peaks were 0.15 to 0.9 eV too low.", "At a charge of −2, where it isn't stable, the last carriers may be the band's own, which only so small a cell holds near the defect. The size correction reaches 1.7 eV, so the energy at a charge of −3 is less sure. Only the nearest neighbours are listed, so longer bonds may be left out. HSE06 often makes so wide a gap too narrow, by a few tenths of an eV or, in the widest, by over 2 eV, so levels may lie further from one edge or both than is given, and one just inside the true gap may be missed. The edges' error also passes into the formation energies of charged states, and of those with a shallow or localised carrier."], "on_the_method": {"known_error": "Twenty donors' levels were 0.15 eV from measured ones on average, but the seven deeper than 0.1 eV were 0.4 off and the worst 1.4; formation energies were 0.5 eV off for Schottky and Frenkel pairs, nearly all in halides, and a like calculation of neutral oxygen vacancies was 0.8 eV off."}}, "run_times": {"this_property": ["Our DFT code, r²SCAN single point (11 atoms, 40 k-points): 10 s on 4 vCPUs (Intel Xeon).", "Our DFT code, HSE06 single point with band energies (11 atoms, 36 k-points, bands at 4 k-points): 73 s on 16 vCPUs (Intel Xeon).", "Our DFT code, r²SCAN single point with band energies (11 atoms, 96 k-points, bands at 4 k-points): 18 s on 4 vCPUs (Intel Xeon).", "Our DFT code, r²SCAN DFPT Γ-point phonons, permittivity and Born charges with their ground state (11 atoms, 64 k-points, further k-points of its own for the field's response): 59 s on 16 vCPUs (Intel Xeon).", "pydefect, finite-size charge corrections, 22 runs: 2 to 3 s each on 4 vCPUs (AMD EPYC), summing to 54 s.", "Its runs, timed or not, include those on the perfect crystal, and any on an element, but not those behind its hull of competing phases."]}}